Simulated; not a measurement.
{"title": "On GaF₃(01-12) at its fivefold site, In(CH₃)₃ hands one CH₃ to one Ga atom, and leaves with one of the surface's halogen atoms", "sort": "barrier of a ligand exchange", "process": "A model of a step in thermal atomic layer etching. Materials and reagents are varied systematically, so this pair needn't be a known or workable etch.", "equation": "F* + In(CH₃)₃ → CH₃* + InF(CH₃)₂", "notation": "A star marks what is bound to the surface. Each gas is the one written molecule, though some would condense or form dimers, as those of Al and Ga do strongly.", "surface": "GaF₃(01-12) at its fivefold site. The reacting atom is one of the top Ga atoms, chosen for its low coordination. It starts with 5 F as neighbours, of which no F is terminal. Only paths that hand the ligand to that atom were searched.", "series": [{"series": "On fluorides and fluorinated surfaces, In(CH₃)₃ hands one CH₃ to a metal atom, and leaves with one of the surface's halogen atoms", "what_changes": "the surface", "here": "GaF₃(01-12) at its fivefold site"}, {"series": "On surfaces of GaF₃, In(CH₃)₃ hands one CH₃ to a metal atom, and leaves with one of the surface's halogen atoms", "what_changes": "the face or the site", "here": "GaF₃(01-12) at its fivefold site"}, {"series": "On the fivefold site of the (01-12) face of a trifluoride of corner-sharing octahedra, In(CH₃)₃ hands one CH₃ to a metal atom, and leaves with one of the surface's halogen atoms", "what_changes": "the compound", "here": "GaF₃"}, {"series": "On GaF₃(01-12) at its fivefold site, a reagent hands one CH₃ to one Ga atom, and leaves with one of the surface's halogen atoms", "what_changes": "the reagent", "here": "In(CH₃)₃"}, {"series": "On GaF₃(01-12) at its fivefold site, M(CH₃)₃ hands one CH₃ to one Ga atom, and leaves with one of the surface's halogen atoms", "what_changes": "the central atom M", "here": "In"}], "method": {"slab": "The slab was cut from the crystal, at r²SCAN+rVV10's lattice, as a stoichiometric and nonpolar one whose ending the learned potential PET-MAD chose. Both its sides were relaxed in r²SCAN+rVV10 before its lowest atoms were held. For this record DFT relaxed all but the 56 held atoms of the slab's 192 (Ga₄₈F₁₄₄), in a periodic cell of 14.21 by 14.21 Å at 86° (2.01 nm²) that is 27.5 Å high.", "dft": "Plane-wave PAW DFT, with a cutoff of 570 eV (around which the plane waves fade out), the Γ point alone, Gaussian smearing of 0.02 eV and a dipole correction. Each gas is one molecule in a box, at the same cutoff. Structures were converged on r²SCAN+rVV10's own forces, to 0.03 eV/Å unless a doubt says otherwise, by our optimiser, in which a learned potential only chooses the next point. Each energy is then a single point with a search for lower electronic states, magnetic ones included. The values in HSE06-D3(BJ), rev-vdW-DF2, RPBE and ωB97M-V are such single points on r²SCAN+rVV10's structures, and not those methods' own minima or saddles. RPBE has no dispersion term, so can put a state that dispersion binds, as it does a large adsorbed molecule, far too high.", "search": "Paths were searched with the potential PET-MAD (PET-MAD-S 1.6, learned from r²SCAN without spin), with D3(BJ) added. From 48 choices of reacting atoms it relaxed 260 poses with the bonds half made, tried to climb from 53 of them to saddles, and drove the bonds from 20 other starts, and found 34 paths, repeats included. The choices were of these sorts: In goes to a terminal F that isn't bonded to that Ga atom; In goes to a bridging F of the same Ga atom; In goes to a bridging F that isn't bonded to that Ga atom. 4 of the lowest paths were then tried in the DFT run that gave the path that was first chosen. A lower path, or another reaction altogether, may exist. Any barrier between the gas and the path's start wasn't searched for in DFT. Where a path's products lie above its saddle, it was ranked mostly by their energy in the potential. The potential also searched for deeper bound states, from about 30 starts in which the ligand had already passed.", "warnings": "The optimiser's points go through the program's interface for dynamics, which can warn of a trajectory's energy whenever the search jumps to an unrelated structure. A real change of electronic state at a given structure shows against its single point, and is then listed as a doubt."}, "known_errors": ["This sort missed our check against the temperatures at which chlorosilanes begin to exchange Cl for F on fluoride powders, which tests only an order. Over 14 cases, the path's highest point over the free reagent in r²SCAN+rVV10 put 16 of 22 like pairs (73%) in the measured order, where the mark was 75% and chance gives 50%. No other reagent or sort of surface was tested. Si(CH₃)₄, which doesn't react, lay above SiCl₄ on 5 of the 5 fluorides that have both values, where the mark was 5 of 6. No single step's measured barrier was found.", "A search with twice the effort and another seed led DFT to a highest saddle or a product over 0.1 eV lower in 8 of 28 repeated cases (by up to 1.19 eV), and to another sort of outcome in 3. On bare oxides alone, it found a lower one in 4 of 7. A finer k-mesh changed 14 cases' energies by 0.003 eV on average (0.4% of their mean size), and by at most 0.01.", "Molecules and crystals passed our check of the changes between like cases, against measured or tabulated enthalpies, which include the vibrations that these energies lack. r²SCAN+rVV10's mean errors, with their shares of the enthalpies' mean size, were 0.17 eV (5%) for 19 sublimations of halides, 0.10 eV (9%) for 13 gaseous dimers and adducts, 0.31 eV (33%) for 9 gas reactions that each exchange two to four F for Cl (half of it from InF₃ alone) and 0.33 eV (35%) for 4 reactions that form gaseous acetylacetonates. In the first two groups its values mostly lie above the enthalpies. On r²SCAN+rVV10's structures the four shares were 4, 8, 50 and 52% in HSE06-D3(BJ); 11, 10, 39 and 46% in rev-vdW-DF2; 43, 42, 41 and 53% in RPBE; 4, 5, 35 and 24% in ωB97M-V.", "Energies are electronic ones, extrapolated to no smearing, with no zero-point, thermal or entropy terms and no spin–orbit coupling. They hold for this slab and coverage, and the slab's size wasn't varied for this case."], "reacting_bonds": {"site_and_mechanism": "In goes to a terminal F that isn't bonded to that Ga atom", "bonds_to_form": ["C194–Ga44", "In193–F177"], "bonds_to_break": ["In193–C194"]}, "outcome": "No barrier was found along this path. DFT followed it downhill to the reacted state. It starts 0.33 eV below the reactants apart, with the gas's nearest atom 2.7 Å from one of the surface's. This path's largest rise is from the path's end to the products apart. Off this path, a larger rise is the leaving molecule's desorption (with any later settling of the surface), after the exchange, from the most strongly bound state that a separate search found. ", "values": [{"quantity": "barrier from the path's start to its end", "definition": "No saddle was found, in r²SCAN+rVV10. The other methods didn't test that.", "eV": {"r²SCAN+rVV10": 0.0}}, {"quantity": "largest rise", "definition": "Each method's own largest rise from one state to a later one, between the reactants and the products, among the path's states that it calculated. In r²SCAN+rVV10 it's from the path's end to the products apart.", "eV": {"r²SCAN+rVV10": 2.83, "HSE06-D3(BJ)": 2.62, "rev-vdW-DF2": 2.39, "RPBE": 1.31, "ωB97M-V": 2.74}, "agreement": "The slab's 4 methods with dispersion span 0.44 eV, or 16% of r²SCAN+rVV10's value."}, {"quantity": "reaction energy", "definition": "The energy of the products apart less that of the reactants apart. It's negative where the step releases energy. The surface after was relaxed from this path's end, and may not be in its lowest form.", "eV": {"r²SCAN+rVV10": 0.24, "HSE06-D3(BJ)": 0.3, "rev-vdW-DF2": 0.05, "RPBE": 0.24, "ωB97M-V": 0.27}, "agreement": "The slab's 4 methods with dispersion agree on the sign, and span 0.25 eV, or 104% of r²SCAN+rVV10's value. RPBE, without dispersion, has the same sign as r²SCAN+rVV10."}, {"quantity": "reaction energy before anything leaves", "definition": "The energy of the path's end less that of the reactants apart.", "eV": {"r²SCAN+rVV10": -2.59, "HSE06-D3(BJ)": -2.32, "rev-vdW-DF2": -2.34, "RPBE": -1.07, "ωB97M-V": -2.46}, "agreement": "The slab's 4 methods with dispersion agree on the sign, and span 0.27 eV, or 10% of r²SCAN+rVV10's value. RPBE, without dispersion, has the same sign as r²SCAN+rVV10."}, {"quantity": "desorption energy of what leaves", "definition": "The energy of the products apart less that of the path's end. It includes the surface's relaxation afterwards, and no barrier to it was searched for.", "eV": {"r²SCAN+rVV10": 2.83, "HSE06-D3(BJ)": 2.62, "rev-vdW-DF2": 2.39, "RPBE": 1.31, "ωB97M-V": 2.74}, "agreement": "The slab's 4 methods with dispersion agree on the sign, and span 0.44 eV, or 16% of r²SCAN+rVV10's value. RPBE, without dispersion, has the same sign as r²SCAN+rVV10."}, {"quantity": "energy of the deepest bound state that a separate search found", "definition": "From the reactants apart. The potential proposed it, and DFT relaxed it. The way into it wasn't calculated. In it the exchange is done, and the molecule that is to leave is still adsorbed. It has the bonds Ga44–C198 1.94, Ga46–F182 1.81, F180–In193 2.35, F182–In193 2.37, In193–C194 2.12 and In193–C202 2.12 Å.", "eV": {"r²SCAN+rVV10": -2.81, "HSE06-D3(BJ)": -2.49, "rev-vdW-DF2": -2.52, "RPBE": -1.17, "ωB97M-V": -2.7}, "agreement": "The slab's 4 methods with dispersion agree on the sign, and span 0.32 eV, or 11% of r²SCAN+rVV10's value. RPBE, without dispersion, has the same sign as r²SCAN+rVV10."}, {"quantity": "rise from that state", "definition": "The energy of the leaving gas and the surface after the step, less that state's. It is the leaving molecule's desorption (with any later settling of the surface), after the exchange, from the most strongly bound state that a separate search found. It matters only if the molecule reaches that state. The other values count from the path's own states.", "eV": {"r²SCAN+rVV10": 3.06, "HSE06-D3(BJ)": 2.79, "rev-vdW-DF2": 2.57, "RPBE": 1.42, "ωB97M-V": 2.97}, "agreement": "The slab's 4 methods with dispersion span 0.49 eV, or 16% of r²SCAN+rVV10's value."}], "notes": ["DFT also converged a saddle of a proposed path, at -1.95 eV from the reactants apart, which isn't on the path that is given."], "states": {"about": "All of these are r²SCAN+rVV10's, unless a key names another method. An atom's number is its place in the cell, and a bonded neighbour is any atom within about 1.3 times the sum of the covalent radii, which at a saddle can be a mere contact. Energies count from the surface before the step, with any arriving gas far away. Stiff vibrations are the harmonic ones above 1300 cm⁻¹, of the atoms around the reacting bonds alone. A slab's gap and edges are those of the whole thin slab at its k-points, surface states and underside included, so they aren't the material's own. Where a molecule has no bound empty level, its LUMO is a state of its box. The dipole is the whole cell's, and is positive where its positive end is on top.", "in_order": [{"state": "the surface before the step", "is": "a minimum", "bonded_neighbours_Å": {"Ga44": "F173 1.83, F96 1.84, F172 1.84, F171 1.85, F175 1.85", "F177": "Ga15 1.74"}, "bader_charges_e": {"Ga44": 2.23, "F177": -0.72}, "gap_eV": {"r²SCAN+rVV10": 4.49, "HSE06-D3(BJ)": 6.03}, "band_edges_from_the_vacuum_eV": {"r²SCAN+rVV10": {"highest_filled": -10.25, "lowest_empty": -5.76}, "HSE06-D3(BJ)": {"highest_filled": -11.43, "lowest_empty": -5.4}}, "dipole_e_Å": 0.0}, {"state": "the arriving gas", "is": "a molecule of InC₃H₉", "lengths_Å": {"In193–C194": 2.17}, "stiff_vibrations_per_cm": [1450, 1453, 3028, 3105, 3128], "bonded_neighbours_Å": {"In193": "C194 2.17, C198 2.17, C202 2.17", "C194": "H195 1.09, H196 1.09, H197 1.09, In193 2.17"}, "bader_charges_e": {"In193": 1.23, "C194": -0.38}, "homo_lumo_gap_eV": {"r²SCAN+rVV10": 4.75, "HSE06-D3(BJ)": 5.39}}, {"state": "the path's start", "is": "no minimum, but the point from which DFT's free relaxation began, as it was given", "energy_eV": -0.33, "lengths_Å": {"C194–Ga44": 4.05, "In193–F177": 3.68, "In193–C194": 2.17}}, {"state": "the path's end", "is": "a minimum", "energy_eV": -2.59, "lengths_Å": {"C194–Ga44": 1.96, "In193–F177": 2.26, "In193–C194": 3.17}, "stiff_vibrations_per_cm": [1432, 1467, 3021, 3118, 3150], "bonded_neighbours_Å": {"Ga44": "F171 1.94, F172 1.96, F175 1.97, F173 2.01, F96 2.11, C194 1.96", "F177": "Ga15 1.83, In193 2.26", "In193": "C202 2.11, C198 2.11, F177 2.26, F96 2.61", "C194": "H197 1.09, H196 1.09, H195 1.09, Ga44 1.96"}, "bader_charges_e": {"Ga44": 1.93, "F177": -0.76, "In193": 1.38, "C194": -0.41}, "gap_eV": {"r²SCAN+rVV10": 3.14, "HSE06-D3(BJ)": 4.04}, "dipole_e_Å": 1.27, "other_bonds_since_the_reactants": "F96–In193 formed"}, {"state": "the surface after the step", "is": "a minimum", "lengths_Å": {"C194–Ga44": 1.94}, "stiff_vibrations_per_cm": [1437, 1447, 3063, 3162, 3170], "bonded_neighbours_Å": {"Ga44": "C194 1.94, F171 1.95, F172 1.95, F175 1.98, F173 2.09, F96 2.14", "C194": "H195 1.09, H197 1.09, H196 1.09, Ga44 1.94"}, "bader_charges_e": {"Ga44": 1.87, "C194": -0.38}, "gap_eV": {"r²SCAN+rVV10": 2.85, "HSE06-D3(BJ)": 3.82}, "band_edges_from_the_vacuum_eV": {"r²SCAN+rVV10": {"highest_filled": -8.29, "lowest_empty": -5.44}, "HSE06-D3(BJ)": {"highest_filled": -8.89, "lowest_empty": -5.07}}, "dipole_e_Å": 0.44}, {"state": "the leaving gas", "is": "a molecule of InC₂H₆F", "lengths_Å": {"In193–F177": 1.99}, "bonded_neighbours_Å": {"F177": "In193 1.99", "In193": "F177 1.99, C202 2.13, C198 2.13"}, "bader_charges_e": {"F177": -0.77, "In193": 1.41}, "homo_lumo_gap_eV": {"r²SCAN+rVV10": 5.31, "HSE06-D3(BJ)": 6.0}}]}, "structures": {"about": "Positions in Å of the reacting groups and the atoms that hold them, with the vacuum along +z. The minima and saddles are r²SCAN+rVV10's. The slab is periodic in its plane, so two bonded atoms may be printed a cell apart.", "the path's start": "Ga15 -2.33 7.76 15.10; Ga44 1.17 7.77 14.68; F96 -0.48 7.32 15.37; F171 2.97 8.10 14.45; F172 1.01 9.45 15.44; F173 0.60 8.18 12.99; F175 1.55 5.98 14.48; F177 -2.69 8.32 16.70; In193 -0.46 8.01 19.60; C194 1.48 7.60 18.72; H195 1.66 6.53 18.61; H196 1.57 8.07 17.74; H197 2.27 8.01 19.36; C198 -1.61 6.44 20.55; H199 -1.70 6.64 21.62; H200 -2.63 6.42 20.14; H201 -1.16 5.46 20.41; C202 -1.25 10.03 19.57; H203 -2.29 10.03 19.25; H204 -1.21 10.46 20.57; H205 -0.68 10.68 18.90", "the path's end": "Ga15 -2.40 7.77 14.98; Ga44 1.36 7.69 15.11; F96 -0.68 7.39 15.56; F171 3.08 8.16 14.33; F172 0.89 9.58 15.29; F173 0.71 8.00 13.24; F175 1.51 5.86 14.40; F177 -2.86 8.25 16.68; In193 -1.18 7.72 18.10; C194 1.77 7.38 16.99; H195 1.05 6.68 17.42; H196 1.79 8.33 17.52; H197 2.75 6.91 17.12; C198 -1.77 5.73 18.47; H199 -1.61 5.47 19.52; H200 -2.83 5.65 18.24; H201 -1.18 5.07 17.84; C202 -0.64 9.74 18.41; H203 -1.56 10.31 18.53; H204 -0.03 9.85 19.30; H205 -0.09 10.12 17.55", "the deeper bound state": "Ga15 -2.35 7.77 15.08; Ga44 1.28 7.69 15.14; Ga46 4.77 7.77 15.00; F96 -0.61 7.28 15.33; F171 3.11 8.22 14.43; F172 0.86 9.60 15.30; F173 0.78 8.04 13.21; F175 1.58 5.87 14.38; F177 -2.93 8.27 16.66; F180 7.75 4.90 16.68; F182 4.86 7.95 16.80; In193 6.35 6.41 17.81; C194 4.95 4.85 18.10; H195 3.93 5.19 17.92; H196 5.20 4.01 17.45; H197 5.03 4.48 19.13; C198 1.81 7.45 17.00; H199 0.90 7.32 17.58; H200 2.34 8.33 17.34; H201 2.42 6.57 17.13; C202 7.87 7.83 18.20; H203 7.54 8.82 17.90; H204 8.12 7.83 19.26; H205 8.79 7.56 17.66"}, "run_times": ["search for a molecule's low forms with the learned potential OrbMol-v2, 2 runs (10 to 13 atoms): 16 to 18 s each on 8 vCPUs (AMD EPYC).", "search for the step's paths with the learned potential PET-MAD and D3(BJ) (205 atoms): 19,441 s on 16 vCPUs (Intel Xeon).", "r²SCAN+rVV10 relaxation, with the learned potential PET-MAD choosing the steps, 18 runs (192 to 205 atoms): 59 to 817 s each on 16 vCPUs (AMD EPYC, AMD EPYC 9755, Intel Xeon, Intel Xeon 6975P-C).", "r²SCAN+rVV10 single point, with a search for lower electronic states, 23 runs (192 to 205 atoms): 102 to 322 s each on 16 vCPUs (AMD EPYC, AMD EPYC 9755, Intel Xeon, Intel Xeon 6975P-C, Intel Xeon Platinum 8488C).", "r²SCAN+rVV10 relaxation of a molecule in the DFT code, with the learned potential PET-MAD choosing the steps, 3 runs (10 to 13 atoms): 26 to 37 s each on 8 vCPUs (AMD EPYC, AMD EPYC 9755).", "r²SCAN+rVV10 single point of a molecule in the DFT code, with a search for lower electronic states, 5 runs (10 to 13 atoms): 39 to 58 s each on 8 vCPUs (AMD EPYC, AMD EPYC 9755, Intel Xeon).", "r²SCAN+rVV10 search for saddles and their ends in the DFT code, with the learned potential PET-MAD choosing the steps, 2 runs (205 atoms): 774 to 6,439 s each on 16 vCPUs (AMD EPYC, Intel Xeon).", "rev-vdW-DF2 single point of a molecule in the DFT code, with a search for lower electronic states, 4 runs (10 to 13 atoms): 19 to 43 s each on 8 vCPUs (AMD EPYC).", "RPBE single point of a molecule in the DFT code, with a search for lower electronic states, 4 runs (10 to 13 atoms): 10 to 28 s each on 8 vCPUs (AMD EPYC).", "HSE06-D3(BJ) single point of a molecule in the DFT code, with a search for lower electronic states, 3 runs (10 to 13 atoms): 25 to 63 s each on 8 vCPUs (AMD EPYC).", "ωB97M-V single point of a molecule in the DFT code, with a search for lower electronic states, 2 runs (10 to 13 atoms): 60 to 87 s each on 8 vCPUs (AMD EPYC).", "rev-vdW-DF2 single point, with a search for lower electronic states, 6 runs (192 to 205 atoms): 66 to 224 s each on 16 vCPUs (AMD EPYC, AMD EPYC 9755, Intel Xeon 6975P-C).", "RPBE single point, with a search for lower electronic states, 6 runs (192 to 205 atoms): 50 to 167 s each on 16 vCPUs (AMD EPYC, Intel Xeon 6975P-C).", "HSE06-D3(BJ) single point, with a search for lower electronic states, 3 runs (192 to 195 atoms): 19 to 28 s each on one H200.", "ωB97M-V single point, with a search for lower electronic states, 3 runs (192 to 195 atoms): 53 to 64 s each on one H200.", "rev-vdW-DF2 single points on 4 structures in the DFT code, with a search for lower electronic states (205 atoms): 770 s on 16 vCPUs (Intel Xeon 6975P-C).", "RPBE single points on 4 structures in the DFT code, with a search for lower electronic states (205 atoms): 639 s on 16 vCPUs (AMD EPYC 9755).", "HSE06-D3(BJ) single points on 4 structures in the DFT code, with a search for lower electronic states (205 atoms): 96 s on one H100.", "ωB97M-V single points on 4 structures in the DFT code, with a search for lower electronic states (205 atoms): 267 s on one H100.", "r²SCAN+rVV10 force constants by finite differences in the DFT code, 6 runs (192 to 205 atoms): 778 to 4,310 s each on 16 vCPUs (AMD EPYC, AMD EPYC 9755, Intel Xeon 6975P-C).", "r²SCAN+rVV10 force constants by finite differences in the DFT code, 2 runs (10 to 13 atoms): 94 to 911 s each on 8 vCPUs (AMD EPYC, Intel Xeon).", "search for bound states with the learned potential PET-MAD and D3(BJ), 2 runs (205 atoms): 367 to 810 s each on 16 vCPUs (AMD EPYC, Intel Xeon).", "HSE06-D3(BJ) single point, with a search for lower electronic states, 3 runs (205 atoms): 30 to 31 s each on one H100.", "ωB97M-V single point, with a search for lower electronic states, 3 runs (205 atoms): 63 to 75 s each on one H100.", "search for low forms with the learned potential PET-MAD and D3(BJ) (195 atoms): 1,889 s on 16 vCPUs (AMD EPYC).", "r²SCAN+rVV10 relaxation of a molecule in the DFT code, with the learned potential OrbMol-v2 choosing the steps, 2 runs (10 to 13 atoms): 21 to 29 s each on 16 vCPUs (AMD EPYC).", "HSE06-D3(BJ) single point of a molecule in the DFT code, with a search for lower electronic states (13 atoms): 15 s on one H200.", "ωB97M-V single point of a molecule in the DFT code, with a search for lower electronic states, 2 runs (10 to 13 atoms): 16 to 29 s each on one H200.", "a run of the DFT code that needed more memory (10 atoms): 86 s on 8 vCPUs (AMD EPYC)."]}